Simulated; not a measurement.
{"formula": "TlCoMnS3", "space_group": "P2_1/m", "property": "effective masses", "method": {"name": "r²SCAN without spin–orbit coupling or phonons, as the bare bands' conductivity masses, averaged over each edge's carriers at 300 K", "program": "The DFT code and BoltzTraP2 26.3.1", "known_error": "Our tests don't cover masses that fail their checks, or that are from a gap under 0.1 eV."}, "notes": ["Carrier masses, by BoltzTraP2 on the DFT code's bands in r²SCAN without spin–orbit coupling, whose gap is 0.10 eV. They are averaged over the carriers in all of a band edge's valleys at 300 K, with one relaxation time. Below, k is in the reciprocal axes of the conventional cell. The figures in these notes are only a guide, and aren't given as values.", "Values are capped at 50 mₑ. A heavier mass is only rough, and the interpolation's noise can make it far too light.", "The remaining notes are on the crystal's structure and ground state.", "The ground state's two gaps alone don't show whether spin–orbit coupling has inverted the bands.", "r²SCAN's large moments can open a gap in a chalcogenide or pnictide of Fe, Co or Ni that is really a metal, as FeSe is, though a real gap may also be over twice as wide.", "r²SCAN can choose the wrong magnetic order, or give one to a crystal that really has none."], "caution": "Some of these results are doubtful; see the notes after them.", "values": {"electron_mass_mₑ": null, "hole_mass_mₑ": null}, "structure": {"cell": {"a": 7.28, "b": 3.504, "c": 10.87, "beta": 105.1}, "sites": [["Tl", "2e", -0.01, 0.25, 0.2026], ["Co", "2e", 0.4929, 0.25, 0.9006], ["Mn", "2e", 0.5203, 0.25, 0.3771], ["S", "2e", 0.3172, 0.25, 0.6974], ["S", "2e", 0.3071, 0.25, 0.0378], ["S", "2e", 0.6931, 0.25, 0.6053]], "relaxed_in": "r²SCAN", "starting_structure": "a calculated one from the Alexandria database"}, "ground_state": {"method": "r²SCAN", "program": "dft", "energy_above_hull_meV_per_atom": 56, "magnetic_order": "antiferromagnetic"}, "notes_on_the_results": {"notes": ["Electrons, whose edge lies at the zone-boundary point k = (0.5, 0.5, 0): 0.77 mₑ along b, 2.04 at 7° from a and 5.58 at 7° from the normal to the ab plane, with a harmonic mean of 1.52. Their density-of-states mass, with all bands and valleys, is 3.06 mₑ. At the edge's own wavevector, the next band of its spin lies 0.82 eV higher. Among the states within 0.1 eV of the edge, that vertical distance falls to about 0.63 eV.", "Holes, whose edge lies at the zone-boundary point k = (0, 0, 0.5): 0.42 mₑ along b, 5.36 along c and 160 normal to the bc plane, with a harmonic mean of 1.16. Their density-of-states mass, with all bands and valleys, is 3.03 mₑ. At the edge's own wavevector, the next band of its spin lies 0.25 eV lower. Among the states within 0.1 eV of the edge, that vertical distance falls to about 0.20 eV.", "With a gap under 0.1 eV the masses are unsure, since a slight error in the levels could close it, or change a light mass greatly.", "The remaining notes are on the crystal's structure and ground state.", "The crystal's relaxation moved far from the starting structure."]}, "run_times": {"this_property": ["r²SCAN single point with band energies, 5 runs (12 atoms, 400 k-points, spin-polarised): from 66 s (bands at 56 k-points) to 2.1 min (bands at 290 k-points) on 16 vCPUs (Intel Xeon), summing to 8.2 min.", "BoltzTraP2, band interpolation and Boltzmann transport (12 atoms, 6 bands, 568 irreducible k-points): 5 s on 4 vCPUs (Intel Xeon).", "Together these used 2.2 vCPU-hours."]}}